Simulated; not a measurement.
{"formula": "PdAgAl2", "space_group": "P4/mmm", "property": "plasma frequency and Fermi velocity", "method": {"name": "r²SCAN", "program": "The DFT code and BoltzTraP2 26.3.1", "known_error": "In our tests on 28 metals, its plasma frequencies missed the measured ones by 13% in the median and were mostly too high, most of all in the magnets Fe and FeSn, at 1.7 and 2.6 times the measured."}, "notes": ["BoltzTraP2 interpolated the bands from 315 irreducible k-points. The sums over the Fermi surface are at 300 K, without spin–orbit coupling. The plasma frequency is Drude's, unscreened. All electrons are taken to have one mean free path λ, which isn't calculated. Correlations that make electrons heavier are left out."], "structure": {"cell": {"a": 4.374, "c": 3.138}, "sites": [["Pd", "1a", 0, 0, 0], ["Ag", "1c", 0.5, 0.5, 0], ["Al", "2e", 0, 0.5, 0.5]], "relaxed_in": "r²SCAN", "starting_structure": "a calculated one from the Alexandria database"}, "values": {"plasma_frequency_eV": 7.47, "rms_fermi_velocity_1e5_m_per_s": 12.7, "resistivity_times_mean_free_path_1e-16_ohm_m2": 11.3, "lowest_plasma_frequency_eV": 7.45, "highest_plasma_frequency_eV": 7.48, "resistivity_times_mean_free_path_along_best_axis_1e-16_ohm_m2": 11.1, "resistivity_times_mean_free_path_along_worst_axis_1e-16_ohm_m2": 11.6}, "ground_state": {"method": "r²SCAN", "program": "dft", "energy_above_hull_meV_per_atom": 84, "magnetic_order": "none"}, "notes_on_the_results": {"notes": ["The plasma frequency is 7.48 eV in the ab plane and 7.45 along c, with a root mean square of 7.47. On their own k-mesh, these sums have 0.20 states per eV and atom at the Fermi level.", "The resistivity times λ is 11.1 × 10⁻¹⁶ Ω m² in the ab plane and 11.6 along c, with a harmonic mean of 11.3."]}, "run_times": {"this_property": ["r²SCAN single point with band energies, 3 runs (4 atoms, 784 k-points): from 9 s (bands at 315 k-points) to 17 s (bands at 135 k-points) on 4 vCPUs (Intel Xeon), summing to 36 s.", "BoltzTraP2, band interpolation and Boltzmann transport, 2 runs (4 atoms, 2 bands): 7 s (135 irreducible k-points) and 8 s (315 irreducible k-points) on 4 vCPUs (Intel Xeon).", "Together these used 3.4 vCPU-minutes."]}}